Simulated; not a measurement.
{"formula": "Ba2Ca2BiSbSe", "space_group": "I4mm", "property": "effective masses", "method": {"name": "r²SCAN+rVV10 without spin–orbit coupling or phonons, as the bare bands' conductivity masses, averaged over each edge's carriers at 300 K", "program": "The DFT code and BoltzTraP2 26.3.1"}, "notes": ["A carrier's mass is the harmonic mean over directions.", "The distance to the next band is the least at one k-point, among the states within 0.1 eV of the edge.", "Spin–orbit coupling on its heavy atoms can change the masses markedly.", "Coordinates of k are in the reciprocal axes of the conventional cell.", "The remaining notes are on the crystal's structure and ground state.", "The ground state's two gaps alone don't show whether spin–orbit coupling has inverted the bands.", "Without spin–orbit coupling, the gap in r²SCAN+rVV10 of a compound of Pb, Bi or Po can be far wider than the real one, as it is in PbTe and Bi₂Te₃.", "With spin–orbit coupling a gap in r²SCAN+rVV10 is usually too narrow, unless the bands are inverted, so it needn't be nearer the real one than the gap without."], "caution": "Some of these results are doubtful; see the notes after them.", "values": {"electron_mass_mₑ": 0.28, "electron_masses_by_direction_mₑ": {"in the ab plane": 0.2, "along c": 1.3}, "electron_density_of_states_mass_mₑ": 0.35, "effective_density_of_conduction_states_at_300_K_per_cm3": 5.2e+18, "conduction_bottom_at": "zone-boundary point k = (0, 0, 1)", "distance_to_the_next_conduction_band_eV": 0.67, "hole_mass_mₑ": 0.54, "hole_masses_by_direction_mₑ": {"in the ab plane": 0.98, "along c": 0.29}, "hole_density_of_states_mass_mₑ": 1.5, "effective_density_of_valence_states_at_300_K_per_cm3": 4.6e+19, "valence_top_at": "near k = (0.07, 0.07, 0)", "distance_to_the_next_valence_band_eV": 0.0}, "structure": {"cell": {"a": 5.356, "c": 18.148}, "sites": [["Ba", "2a", 0, 0, 0], ["Ba", "2a", 0, 0, 0.3531], ["Ca", "4b", 0, 0.5, 0.1739], ["Bi", "2a", 0, 0, 0.8029], ["Sb", "2a", 0, 0, 0.5504], ["Se", "2a", 0, 0, 0.1766]], "relaxed_in": "r²SCAN+rVV10", "starting_structure": "a calculated one from the Open Quantum Materials Database"}, "ground_state": {"method": "r²SCAN+rVV10", "program": "dft", "energy_above_hull_meV_per_atom": 55, "magnetic_order": "none"}, "notes_on_the_results": {"notes": ["The valence band comes within 0.02 eV of its top at a point near k = (0.1, 0, 0) too.", "Spin–orbit coupling may invert these bands, which would make these masses false."], "on_the_method": {"known_error": "Spin–orbit coupling takes much of this crystal's gap, so these masses can be far off, which our tests don't cover."}}, "run_times": {"this_property": ["r²SCAN+rVV10 single point with band energies, 2 runs (7 atoms, 100 k-points): 5 s (bands at 1 k-point) and 13 s (bands at 30 k-points) on 4 vCPUs (AMD EPYC).", "r²SCAN+rVV10 single point with band energies, 5 runs (7 atoms, 100 k-points): from 10 s (bands at 148 k-points) to 17 s (bands at 320 k-points) on 16 vCPUs (AMD EPYC), summing to 65 s.", "BoltzTraP2, band interpolation and Boltzmann transport (7 atoms, 4 bands, 481 irreducible k-points): 13 s on 4 vCPUs (AMD EPYC).", "Together these used 19 vCPU-minutes."]}}